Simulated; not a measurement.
{"formula": "Ag6Au5Sb", "space_group": "Immm", "property": "orbital make-up of the electronic states", "method": {"name": "r²SCAN, with Löwdin's projections of the states", "program": "our DFT code", "known_error": "In our tests on 61 crystals, our DFT code and VASP agreed within 0.05 eV on a centre and 1 point on a share nine times in ten, but another choice of orbitals often changes a share by 10 to 60% of itself, and typically moves a centre by 0.1 eV, or by 0.3 for an early metal's d and 0.7 for a metal's p."}, "notes": ["Our DFT code projects the states on free atoms' orbitals, made orthogonal by Löwdin's method, and our own script averages over energy, so counts and shares are approximate.", "A shell's centre is the mean energy of the middle 80% of its filled states, over all its element's atoms, and its marks are the means around their 10% and 90% points. Its count includes its share of the bonds, so a formally empty shell has one too.", "Energies are from the Fermi level, and states are counted down to −12 eV, or −17 for Sb 5s and Sb 5p. A shell may have gaps between its marks, so its centre is a mean and needn't be a level. Weight in a distant band can pull a mark far out, and the centre too.", "Densities of states are of both spins, and are converged to about 5%, except beside narrow peaks and in dips. Those at the Fermi level are averaged over about 0.1 eV, so beside a steep edge they take in its tail.", "These states are calculated without spin–orbit coupling, which would split Au 5d and Sb 5p."], "caution": "Some of these results are doubtful; see the notes after them.", "structure": {"cell": {"a": 4.148, "b": 8.415, "c": 12.383}, "sites": [["Ag", "4g", 0, 0.2413, 0], ["Ag", "8l", 0, 0.2543, 0.3309], ["Au", "2b", 0, 0.5, 0.5], ["Au", "4i", 0, 0, 0.1663], ["Au", "4j", 0.5, 0, 0.3302], ["Sb", "2c", 0.5, 0.5, 0]], "relaxed_in": "r²SCAN", "starting_structure": "a calculated one from the Alexandria database"}, "values": {"filled_shells": {"Ag 4d": {"electrons_per_atom": 9.9, "centre_eV": -4.75, "lower_mark_eV": -6.2, "upper_mark_eV": -3.2}, "Au 5d": {"electrons_per_atom": 9.8, "centre_eV": -4.38, "lower_mark_eV": -6.2, "upper_mark_eV": -2.8}, "Sb 5s": {"electrons_per_atom": 1.8, "centre_eV": -9.53, "lower_mark_eV": -11.2, "upper_mark_eV": -2.3}, "Sb 5p": {"electrons_per_atom": 3.7, "centre_eV": -3.88, "lower_mark_eV": -6.9, "upper_mark_eV": -0.6}}, "states_at_the_fermi_level_per_eV_per_atom": 0.26, "mean_states_per_eV_per_atom_in_ranges_from_the_fermi_level": {"−1.5 to 0 eV": 0.28, "−0.3 to 0 eV": 0.27, "0 to 0.3 eV": 0.27, "0 to 1.5 eV": 0.27}, "shares_at_the_fermi_level_percent": {"Sb 5p": 18, "Au 5d": 12, "Ag 4d": 8, "Sb 5s": 2, "the rest": 60}, "states_at_the_fermi_level_per_eV_per_atom_of_its_element": {"Ag 4d": 0.043, "Au 5d": 0.076, "Sb 5s": 0.055, "Sb 5p": 0.55}}, "ground_state": {"method": "r²SCAN", "program": "our DFT code", "energy_above_hull_meV_per_atom": 39, "magnetic_order": "none"}, "notes_on_the_results": {"notes": ["Within 1.5 eV of the Fermi level the density of states, per eV and atom and averaged over about 0.1 eV, is highest (0.30) at +0.65 eV. Within 1.5 eV of the Fermi level it is lowest (0.23) at +1.15 eV.", "The rest of the states lies in shells that aren't named, such as most elements' outer s, or in no orbital, as between the atoms. At the Fermi level it is so large that the named shells are a poor description. Most metals' empty p shells aren't projected on, so their neighbours' counts and shares take in part of that weight."]}, "run_times": {"this_property": ["Our DFT code, r²SCAN single point with density of states (12 atoms, 10×10×10 k-mesh, 18×18×18 k-mesh for the density of states): 2.0 min on 16 vCPUs (AMD EPYC)."]}}